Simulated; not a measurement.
{"formula": "MnCoP", "space_group": "Pnma", "property": "plasma frequency and Fermi velocity", "method": {"name": "r²SCAN", "program": "The DFT code and BoltzTraP2 26.3.1", "known_error": "In our tests on 28 metals, its plasma frequencies missed the measured ones by 13% in the median and were mostly too high, most of all in the magnets Fe and FeSn, at 1.7 and 2.6 times the measured."}, "notes": ["BoltzTraP2 interpolated the bands from 630 irreducible k-points. The sums over the Fermi surface are at 300 K, without spin–orbit coupling. The plasma frequency is Drude's, unscreened. All electrons are taken to have one mean free path λ, which isn't calculated. Correlations that make electrons heavier are left out.", "These are the figures of the magnetic order that is given, and can change much with that order.", "The remaining notes are on the crystal's structure and ground state.", "r²SCAN can give a metal moments that are too large, or that the real one lacks, and can choose the wrong order.", "r²SCAN's large moments on Mn made several metals' volumes over 5% too large in our tests."], "values": {"plasma_frequency_eV": 2.15, "rms_fermi_velocity_1e5_m_per_s": 2.6, "resistivity_times_mean_free_path_1e-16_ohm_m2": 32.8, "lowest_plasma_frequency_eV": 2.06, "highest_plasma_frequency_eV": 2.23, "resistivity_times_mean_free_path_along_best_axis_1e-16_ohm_m2": 32.6, "resistivity_times_mean_free_path_along_worst_axis_1e-16_ohm_m2": 33.0, "spin_polarisation_of_current_percent": 44}, "structure": {"cell": {"a": 5.926, "b": 3.45, "c": 6.631}, "sites": [["Mn", "4c", 0.0263, 0.25, 0.1683], ["Co", "4c", 0.1412, 0.25, 0.5659], ["P", "4c", 0.2689, 0.25, 0.8748]], "relaxed_in": "r²SCAN", "starting_structure": "a measured one from the Crystallography Open Database"}, "ground_state": {"method": "r²SCAN", "program": "dft", "energy_above_hull_meV_per_atom": 0, "magnetic_order": "ferromagnetic"}, "notes_on_the_results": {"notes": ["The plasma frequency is 2.23 eV along c, 2.15 along a and 2.06 along b, with a root mean square of 2.15.", "The resistivity times λ is 32.6 × 10⁻¹⁶ Ω m² along b, 32.8 along a and 33.0 along c, with a harmonic mean of 32.8.", "The mean plasma frequency is 1.82 eV for the majority spin and 1.14 eV for the minority spin, which add in squares. In these sums the two spins have 0.07 and 0.22 states per eV and atom, with root-mean-square velocities of 4.45 and 1.59 × 10⁵ m/s. With one relaxation time, the current's spin polarisation is 44%, in favour of the majority spin."]}, "run_times": {"this_property": ["r²SCAN single point with band energies, 6 runs (12 atoms, 660 k-points, spin-polarised): from 40 s (bands at 105 k-points) to 2.0 min (bands at 315 k-points) on 16 vCPUs, summing to 7.4 min.", "BoltzTraP2, band interpolation and Boltzmann transport, 3 runs (12 atoms, 12 bands): from 5 s (105 irreducible k-points) to 6 s (630 irreducible k-points) on 4 vCPUs (AMD EPYC), summing to 17 s.", "Together these used 2.0 vCPU-hours."]}}